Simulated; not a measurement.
{"formula": "SnSe", "space_group": "Pnma", "property": "point defect", "of": {"defect": "As on Se's site"}, "method": {"name": "HSE06 supercell at one k-point, with the atoms relaxed from where r²SCAN+rVV10 left them after a search in PBEsol, and corrected for its size, with r²SCAN+rVV10's changes of energy in a larger supercell of 96 atoms", "program": "VASP 6.6.1, with our DFT code for the band gap and the permittivities, and pydefect 0.10.1 for the correction", "known_error": "Only two deep acceptors' levels were checked, which were 0.06 and 0.13 eV deeper than measured; those tests had no larger supercell and no relaxation in the hybrid."}, "notes": ["Charges from +1 to −1 were calculated, in a supercell of 48 atoms whose images lie 10.0 Å apart. There, at one mean-value k-point, away from Γ, VASP relaxed 18 defect structures with PBEsol, and then, with r²SCAN+rVV10, the best at each charge that the defect held. A relaxation stops, often at its first step in the second functional, once it is predicted to gain under 4 meV more in the first or 8 meV in the second, and that gain is counted. One that runs out of steps may have up to 50 meV left. The size correction (after Kumagai and Oba) uses a static permittivity of 26 to 37 by axis.", "Only the nearest neighbours are listed, so longer bonds may be left out."], "caution": "Some of these results are doubtful; see the notes after them.", "structure": {"cell": {"a": 11.528, "b": 4.121, "c": 4.577}, "sites": [["Sn", "4c", 0.1179, 0.25, 0.1162], ["Se", "4c", 0.3536, 0.25, 0.0145]], "relaxed_in": "r²SCAN+rVV10", "starting_structure": "a calculated one from the Materials Project"}, "values": {"host_band_gap_eV": 1.04, "stable_charges": [0, -1], "further_charges_may_be_stable": true, "transition_levels": [{"charges": "0/-1", "above_valence_band_eV": null, "below_conduction_band_eV": null}]}, "ground_state": {"method": "r²SCAN+rVV10", "program": "our DFT code", "energy_above_hull_meV_per_atom": 0, "magnetic_order": "none"}, "notes_on_the_results": {"notes": ["VASP then relaxed the perfect cell and three of the defect's structures in HSE06, on the same lattice but without dispersion forces. The perfect cell's atoms moved by up to 0.02 Å, which gained 0.01 eV, and the defect's structures were given the same moves beforehand. The valence-band top is the perfect cell's highest level, moved by r²SCAN's step from its k-point to the true top, and the gap of 1.0 eV is HSE06's by our DFT code. These values leave out spin–orbit coupling, which narrows the ground state's gap by 0.03 eV.", "A carrier is widely spread in the hybrid. In so small a cell its exchange with itself and the size correction then make its level too deep, so that isn't settled. In our tests such acceptors came out 0.15 to 0.35 eV deeper than measured.", "With r²SCAN+rVV10, VASP also relaxed the states that are stable or nearly so in a larger supercell, of 96 atoms whose images lie 14.7 Å apart, and corrected them likewise. That changed their energies by −0.02 eV at −1. HSE06 wasn't run in that cell, and its energies at those charges are given the same changes.", "As the Fermi level rises through the gap, the defect's charge goes from 0 to −1. (0/−1) isn't settled, and came out 0.23 eV above the valence-band top and 0.82 eV below the conduction-band bottom. No positive state was found to be stable in the gap.", "Counting from the valence-band top, the study from r²SCAN+rVV10's energies, in the same gap, has (0/−1) shallow, under 0.01 eV from the valence-band top by a hydrogen-like model.", "At a charge of −1, it has 4 Sn at 2.69 to 3.26 Å, where Se had 4 Sn at 2.75 to 3.45 Å. At a charge of 0, with one unpaired electron, it has 6 Sn at 2.70 to 3.27 Å, where Se had 5 Sn at 2.75 to 3.45 Å.", "The defect's own relaxation in HSE06 gained 0.01 eV at 0 and 0.00 eV at −1. At a charge of 0 a carrier has a wide orbital, which in so small a cell gains up to 0.10 eV too much by exchange with itself, so it may be bound that much less.", "The following capture's numbers are only for information, and aren't settled, since its level isn't. At a charge of 0 the defect can capture an electron from the conduction-band bottom, which frees 0.82 eV. The atoms then move, by 2.7 amu^½ Å in mass-weighted distance, and give 0.09 eV to phonons, so the emission peaks at 0.73 eV. Of that relaxation, 0.04 eV is the correction for the cell's size, mostly for the ions' polarisation beyond it. The motion and its forces are only those within the cell. They relax too little within the cell for the phonons' energy to be told from noise, but by a classical estimate the band is 0.16 eV wide at half its height at 300 K. As it came, that energy is 12 meV, for a Huang–Rhys factor of 6.9, which is only for information. The two states' parabolas cross 1.6 eV up, which is the classical barrier to capture without light. Any error in HSE06's gap passes into these energies.", "These further numbers aren't settled. A state at a charge of +1 isn't counted, since a carrier is held only weakly or loosely, and a distortion that wasn't calculated might trap it. If it is counted, then by HSE06's own states, at +1, 0 and −1, (+1/0) lies 0.20 eV above the valence-band top. The energy of so spread a hole depends on the cell. At its one k-point, the perfect crystal's highest filled level lies 0.09 eV below the valence-band top, and the hole gains up to 0.10 eV by exchange with itself.", "The remaining notes are on the crystal's structure and ground state.", "At its size, the gap in r²SCAN+rVV10 is typically 20 to 40% too narrow, by our tests, and can be under half the real one."]}, "run_times": {"this_property": ["Our DFT code, r²SCAN single point, 2 runs (8 atoms): 13 s (192 k-points) and 19 s (48 k-points) on 4 vCPUs.", "Our DFT code, r²SCAN single point with band energies, 4 runs (8 atoms): from 7 s (96 k-points, bands at 4 k-points) to 11 s (48 k-points, bands at 50 k-points) on 4 vCPUs, summing to 35 s.", "Our DFT code, HSE06 single point with band energies (8 atoms, 72 k-points, bands at 7 k-points): 93 s on 16 vCPUs (AMD EPYC).", "Our DFT code, r²SCAN DFPT Γ-point phonons, permittivity and Born charges with their ground state (8 atoms, 100 k-points, 440-point k-mesh for the density and further k-points of its own for the field's response): 1.7 min on 16 vCPUs (AMD EPYC).", "pydefect, finite-size charge corrections, 22 runs: 2 to 3 s each on 4 vCPUs, summing to 53 s.", "Its runs, timed or not, include those on the perfect crystal, and the semilocal search for the defect's structures."]}}